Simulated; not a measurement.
{"formula": "InGa2Al2", "space_group": "C2/m", "property": "Bader charges", "method": {"name": "r²SCAN, with Bader's analysis of the density", "program": "our DFT code", "known_error": "In our tests on over 100 crystals, our DFT code's and VASP's mean charges of an element differed by 0.01 e in the median, and by about 0.3 e at most, in perchlorates, where our DFT code's match a calculation with all the electrons."}, "notes": ["A Bader charge is not an oxidation state: in a salt it's usually smaller, and in an alloy it also counts how the atoms share the space.", "Our own script averages the atoms' charges, and gives any maximum of the density on a bond between two like atoms of a non-metal or metalloid to those atoms.", "Electrons between the atoms, as in an electride, count as an atom's unless the density has a maximum there."], "values": {"mean_charges_e": {"In": 0.34, "Ga": -1.12, "Al": 0.95}, "mean_basin_volumes_Å3": {"In": 24.3, "Ga": 24.4, "Al": 13.5}}, "structure": {"cell": {"a": 5.783, "b": 6.331, "c": 6.145, "beta": 117.33}, "sites": [["In", "2a", 0, 0, 0], ["Ga", "4i", 0.4318, 0, 0.7773], ["Al", "4h", 0, 0.2204, 0.5]], "relaxed_in": "r²SCAN", "starting_structure": "a calculated one from the Alexandria database"}, "ground_state": {"method": "r²SCAN", "program": "our DFT code", "energy_above_hull_meV_per_atom": 67, "magnetic_order": "none"}, "run_times": {"this_property": ["Our DFT code, r²SCAN single point with Bader charges (5 atoms, 1,024 k-points): 19 s on 4 vCPUs (AMD EPYC)."]}}